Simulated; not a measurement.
{"film": "amorphous In–Ga–Zn oxide (In:Ga:Zn = 5:1:3)", "defect": "one F in place of an O", "series": "F atoms in place of O in amorphous In–Ga–Zn oxide (In:Ga:Zn = 5:1:3), from site to site", "method": "Plane-wave PAW DFT in our DFT code, at the one k-point (¼, ¼, ¼) and at the film's own fixed lattice. r²SCAN found the structures, with the middle of a smooth cutoff at 330 eV in the searches and then at 540 eV. HSE06, DD-PBE0 and HISS are single points at those structures, at 510 eV. DD-PBE0 has 1/ε∞ = 0.255 of exact exchange, by the film's calculated ε∞, and HISS is a double range-separated hybrid. An even number of electrons was relaxed without spin, and then tested for a lower magnetic state in r²SCAN, but not in the hybrids. \"HSE06, relaxed\" is no single point, but has each structure converged again in HSE06. At each charge DFT relaxed starting structures about the site. Where a first round of those gave a form of the wanted sort, with an even number of electrons, a learned potential proposed more. The lowest form of that sort was taken, which needn't be the lowest in the cell. Where hops were searched, it then settled, step by step, into any lower minimum that it reaches with its charge kept, either over less than 0.2 eV or, if that minimum is no hop away, by a way no higher than its lowest hop. The film wasn't annealed about it. At +1 it's the ion F⁻ at the chosen O's site, or within 2.5 Å of it. At −1, r²SCAN searched for a form that traps two further electrons on metals, of which one lies within 4.2 Å of that site or of the ion. Where there is none, or the level (+1/−1) lies over the conduction edge, it's a shallow donor as far as this search shows, and any such trap is at most metastable. Its starts had the ion at or beside its site, so that form and level are for an ion that has had no time to diffuse away. Parting into a neutral vacancy and a distant ion is often lower, and is estimated apart, where both were calculated. That adds the vacancy's formation energy to that of the added ion that is its cell's lowest in r²SCAN, with no interaction or barrier. Charge 0 wasn't searched, since all three traps of one electron that we tested gave it to the band in a larger cell. A formation energy has the Fermi level at the same method's conduction edge, counts F from ½F₂ and O from ½O₂ at rest, and has Kumagai and Oba's correction for a charge's images. A level (q/q′) is the Fermi level at which those charges' lowest forms tie. Unless they say otherwise, levels are counted from the same method's conduction edge in the perfect cell, with its atoms at rest, so a positive one is in the band. The valence edge is that cell's highest filled level, and a level under it means that the holes would rather be in the band. Two charges' forms may lie at different places, and what is calculated from both then includes the energy of that move. The edges are from a 2×2×2 mesh through Γ. Electrons that spread over more than a quarter of the atoms are the band's, and give no value. Atoms' charges and spins, lengths and harmonic wavenumbers are r²SCAN's, the last with all but the defect's own atoms held. A free energy adds the ideal gases, those atoms' modes and an O₂'s spin states, less the chosen O's three modes for each O of the film that those atoms include or replace, and no other change in the film's vibrations or edges. To see whether the glass itself had relaxed, each of r²SCAN's forms was undone and relaxed, which can miss a gain. A form one hop away wasn't, and may include one. It's the end of a hop that was recorded, and others may end lower. In, Ga and Zn count as bonded to O, F or N within 2.65, 2.35 and 2.5 Å, and to Cl within 0.35 more. Two anions are bonded within 2.1 Å, or 2.3 with Cl. A metal's count of O leaves out an added O₂. Its bond to O is broken or made if it passes that length by 0.15 Å on both sides. Coordinates are in Å from the middle of the defect's anions, or from the O that has most of a lone hole, as are a form's distances to the chosen site and to other forms. The film's change leaves out any atom that is added or taken out, with its bonds.", "film's_making": "The film is modelled by 6 cubic, periodic and stoichiometric cells of 168 atoms, with no surface and no hydrogen of their own. A learned potential cooled each from a melt, at 10 K/ps from 1,900 to 700 K, at no pressure. 2 more of this film's cells were dropped for beginning to crystallise. r²SCAN relaxed the cells to zero pressure, though a cube keeps a shear stress of about 1 GPa, and aged them: it put a vacancy (neutral, and +2) or a proton at each O, or a hydride beside each metal atom, relaxed, undid that and relaxed again, and kept any form that was over 0.04 eV lower with no O–O or metal–metal bond. A wider search can still find lower ones. A sputtered or ALD film isn't made so, and its structure may differ.", "known_errors": "At 30 sites of ten such defects in three compositions, r²SCAN's search was repeated with up to twice the starts and other random shakes. Of their 55 forms, 51 kept their energy within 0.05 eV. The other four differed by 0.3 to 0.5 eV (20 to 35% of r²SCAN's mean gap), two each way, so a search can miss a lower form. The two that fell were among the five traps beside F or Cl, so the level (+1/−1) may well be too high, there by 0.15 eV. In cells four times as large, relaxed again in r²SCAN at the lower cutoff and with no new search, 55 formation energies moved by 0.13 eV, and 39 levels by 0.12 (root mean squares; both about 9% of that gap). Those of charged added O, of two holes and of two trapped electrons moved by up to 0.5. At the same structures, 16 r²SCAN levels differed in VASP by 0.04 eV, and 47 formation energies by 0.08 (root mean squares; 3 and 6% of that gap). From each method's conduction edge, 27 two-electron levels of added O, and of N, F or Cl in an O's place, lay on average 0.60 eV higher in r²SCAN than in the RPA with G₀W₀'s edge, and 0.42 higher in HSE06 (20 and 14% of G₀W₀'s gap). DD-PBE0's and HISS's differed from the RPA's by 2 and 4% of it (root mean squares).", "lab_check": "No energy or level of this defect in an amorphous film was compared with a measurement, so those and their trends with composition are unchecked. In crystals, the enthalpies of making ZnF₂ and GaF₃ from their metals' oxides and F₂, with O₂ given off, were compared with measured ones, at 298 K and with r²SCAN's harmonic modes. HSE06's were 2.5% off (0.05 eV for each F; a root mean square), within our bar of 0.2 eV, r²SCAN's and DD-PBE0's 3%, and HISS's 6%. In crystalline In₂O₃ and ZnO, r²SCAN's search found no form that traps further electrons. That agrees with measured films of In₂O₃ and (Mg,Zn)O, in which F is a shallow donor, though most of their F gives no carrier. HSE06's gap of amorphous InGaZnO₄ is 21% under measured ones, and DD-PBE0's and HISS's are 8 to 9% over.", "cell": {"atoms": "In40 Ga8 Zn24 O96", "side_Å": 12.96, "film's_density_g/cm³": 6.31}, "site": "cell 3, site 114 (In3Zn), an O that was chosen at random, apart from its cell's others", "that_O_in_the_perfect_film": {"its_metals_(and_how_many_O_each_has)": "Zn at 2.06 Å (5 O), In at 2.09 Å (5 O), In at 2.12 Å (6 O), In at 2.46 Å (5 O)", "Bader_charge_e": -1.29, "electron's_potential_energy_over_the_mean_at_O_eV": 0.09, "atoms_within_3.5_Å_of_it_xyz": "O 0.00 0.00 0.00; Zn -1.13 -1.64 0.53; In -0.18 2.07 -0.24; In 1.88 -0.99 0.06; In -0.71 -0.41 -2.32; O -2.21 -1.19 -1.16; O 0.57 -2.73 0.49; O 1.11 -1.41 -2.21; O -0.18 1.59 -2.50; O -2.27 2.13 0.24; O 2.90 0.62 -1.24; O -0.20 2.13 2.49; O 1.62 2.95 0.22; O -1.22 -1.92 2.62"}, "cell's_gap_eV": {"r²SCAN": 0.97, "HSE06": 2.04, "DD-PBE0": 2.78, "HISS": 2.94, "HSE06, relaxed": 2.08}, "calculated_static_permittivity_in_the_correction": 14.3, "charges": [{"charge": "+1", "starting_structures": "26", "it_is": "a fluoride ion", "its_anions": [{"atom": "F", "its_metals_(and_how_many_O_each_has)": "In at 2.14 Å (5 O), In at 2.15 Å (4 O), Zn at 2.47 Å (4 O)", "Bader_charge_e": -0.79}], "from_the_chosen_site_Å": 0.53, "film's_change": {"furthest_move": "O by 0.48 Å", "bonds_broken": "1 Ga–O"}, "atoms_within_3.5_Å_xyz": "F 0.00 0.00 0.00; In 1.70 -1.26 -0.33; In -0.49 1.98 -0.68; Zn -1.44 -2.00 0.16; O -2.21 -1.12 -1.32; O 0.30 -2.89 0.13; O -0.54 1.99 2.13; O 0.78 -1.54 -2.51; O 1.31 2.79 -0.17; O 2.63 0.41 -1.58; In -1.05 -0.59 -2.88; O -0.43 1.39 -2.81; O -2.53 1.93 -0.15; O 2.29 -1.48 1.70; O -1.54 -2.14 2.20", "its_own_atoms'_wavenumbers_cm⁻¹": [399, 236, 183], "formation_energy_eV": {"r²SCAN": -1.59, "HSE06": -1.44, "DD-PBE0": -1.13, "HISS": -1.2, "HSE06, relaxed": -1.4}, "of_which_the_images'_correction_in_r²SCAN_eV": 0.09, "to_add_for_a_free_energy_eV": {"against": "1 bar of F₂ and 0.2 bar of O₂", "100 °C": -0.06, "400 °C": -0.12}}, {"charge": "−1", "starting_structures": "44, of which 32 shared their charge with a band, or had no bond to hold it", "it_is": "a fluoride ion, with two electrons trapped near it", "its_anions": [{"atom": "F", "its_metals_(and_how_many_O_each_has)": "In at 2.12 Å (5 O), In at 2.19 Å (5 O)", "Bader_charge_e": -0.79}], "trapped_electrons": {"of_the_highest_filled_level": "In with 3 O has 30% (and gains 0.85 e)"}, "from_the_chosen_site_Å": 0.92, "film's_change": {"furthest_move": "O by 1.36 Å", "move_over_0.5_Å": "3 O and 1 Zn", "bonds_broken": "1 In–O, 1 Ga–O and 1 Zn–O", "bonds_made": "2 In–O and 2 Zn–O"}, "atoms_within_3.5_Å_xyz": "F 0.00 0.00 0.00; In 1.58 -1.31 -0.52; In -0.98 1.65 -1.06; Zn -1.71 -1.92 -0.10; O -2.17 -0.55 -1.34; O 0.79 2.63 -0.52; O -0.02 -2.91 -0.10; O -0.98 2.06 1.93; O 2.44 0.35 -1.77; O 2.08 -1.63 1.50; In 0.93 2.72 1.61; O -1.92 -2.19 1.92", "its_own_atoms'_wavenumbers_cm⁻¹": [393, 220, 212], "trapped_electrons'_Kohn–Sham_level_from_the_conduction_edge_eV": {"r²SCAN": 0.19, "HSE06": -0.18, "DD-PBE0": -0.82, "HISS": -0.49, "HSE06, relaxed": -0.37}, "formation_energy_eV": {"r²SCAN": 0.39, "HSE06": 0.39, "DD-PBE0": 0.09, "HISS": 0.29, "HSE06, relaxed": 0.29}, "of_which_the_images'_correction_in_r²SCAN_eV": 0.09, "to_add_for_a_free_energy_eV": {"against": "1 bar of F₂ and 0.2 bar of O₂", "100 °C": -0.06}}], "between_the_charges'_forms_in_r²SCAN_Å": {"+1 and −1": 0.4}, "levels_from_the_conduction_edge_eV": {"(+1/−1)": {"r²SCAN": 0.99, "HSE06": 0.92, "DD-PBE0": 0.61, "HISS": 0.75, "HSE06, relaxed": 0.85}}, "stablest_of_these_charges_at_the_conduction_edge,_before_any_hop": {"r²SCAN": "+1", "HSE06": "+1", "DD-PBE0": "+1", "HISS": "+1", "HSE06, relaxed": "+1"}, "those_methods_agree_on_it": true, "formation_energy_of_this_site's_bare_vacancy,_before_any_settling_elsewhere,_by_charge_eV": {"0": {"r²SCAN": 3.31, "HSE06": 3.08, "DD-PBE0": 3.11, "HISS": 3.48, "HSE06, relaxed": 3.08}}, "energy_of_filling_it_from_½F₂,_with_electrons_at_the_conduction_edge_eV": {"from charge 0 to +1": {"r²SCAN": -4.9, "HSE06": -4.52, "DD-PBE0": -4.24, "HISS": -4.68, "HSE06, relaxed": -4.48}}, "if_it_parts_into_that_vacancy_and_a_distant_ion": {"added_ions_compared_in_this_cell": 2, "formation_energy_of_the_lowest_at_−1_eV": {"r²SCAN": -2.65, "HSE06": -2.57, "DD-PBE0": -2.92, "HISS": -3.31, "HSE06, relaxed": -2.6}, "its_sum_with_the_neutral_vacancy's_eV": {"r²SCAN": 0.67, "HSE06": 0.51, "DD-PBE0": 0.19, "HISS": 0.17, "HSE06, relaxed": 0.48}, "that_sum_over_the_searched_form_at_−1_eV": {"r²SCAN": 0.27, "HSE06": 0.12, "DD-PBE0": 0.1, "HISS": -0.12, "HSE06, relaxed": 0.19}, "level_(+1/−1)_with_that_sum,_from_the_conduction_edge_eV": {"r²SCAN": 1.13, "HSE06": 0.98, "DD-PBE0": 0.66, "HISS": 0.69, "HSE06, relaxed": 0.94}}, "notes": ["At charge −1, in r²SCAN and HSE06, the highest filled level lies over the conduction edge or within 0.3 eV of it, so in a larger cell the band may take its electrons.", "In r²SCAN, HSE06, DD-PBE0, HISS and relaxed HSE06 it's a shallow donor here, unless the ion can leave its site behind, and this form at −1 is at most metastable."], "note_on_the_runs": "A run of rough relaxations has up to four, with the time of all and the steps of the longest.", "run_times": ["rough r²SCAN relaxations of a search, in our DFT code, 29 runs (168 atoms): 115 to 1,515 s each on 4 vCPUs (AMD EPYC, Intel Xeon).", "relaxations with a learned potential, and not DFT (168 atoms): 7 s on one shared H100.", "r²SCAN relaxation and single point, in our DFT code, 3 runs (168 atoms): 249 to 372 s each on 8 vCPUs (AMD EPYC, Intel Xeon).", "single points in HSE06, DD-PBE0, HISS, with the search for lower states, in our DFT code, 2 runs (168 atoms): 39 to 46 s each on one H100.", "HSE06 relaxation and single point, in our DFT code, 2 runs (168 atoms): 25 to 37 s each on one H100.", "r²SCAN force constants by finite differences, in our DFT code, 3 runs (168 atoms): 159 to 541 s each on 8 vCPUs (AMD EPYC, Intel Xeon).", "the molecule F₂ in each method, with its modes, in our DFT code (2 atoms): 210 s on 8 vCPUs (AMD EPYC 9755).", "the molecule O₂ in each method, in our DFT code (2 atoms): 43 s on one H200.", "rough r²SCAN relaxations of a search, in our DFT code (168 atoms): 79 s on 8 vCPUs (AMD EPYC).", "single points in HSE06, DD-PBE0, HISS, with the search for lower states, in our DFT code (168 atoms): 52 s on one H200.", "HSE06 relaxation and single point, in our DFT code (168 atoms): 21 s on one H200.", "single points in r²SCAN, HSE06, DD-PBE0, HISS, with the search for lower states, in our DFT code (168 atoms): 120 s on one H200.", "single points in HSE06, with the search for lower states, in our DFT code (168 atoms): 35 s on one H200."]}